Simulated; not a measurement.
{"formula": "Ti2Ru3Ge", "space_group": "Cmmm", "property": "relaxed structure and formation energy", "method": {"name": "r²SCAN", "program": "dft", "known_error": "On alloys and other crystals with few anions or none in our tests, it missed measured formation enthalpies by 0.05 eV per atom and volumes by 1.5% on average. Its competing phases and elements may have used any of our builds. Put on one zero, their energies agreed within 0.13 meV per atom in nine of ten, but about one magnetic run in fifty ended in another state."}, "notes": ["A learned potential took the relaxation's first steps, and DFT finished it. No distortion of lower symmetry was looked for, except any that an order of spins or orbitals brings, so the crystal may be unstable against one.", "The hull is built from a list of measured and predicted phases of these elements, in the same method. Most of those were relaxed by a learned potential and then loosely by DFT, which in a few left the potential's cell as it was.", "In our tests the cohesive energies of 22 transition metals missed by 0.4 eV per atom on average, and a compound carries its elements' errors in proportion.", "The states at the Fermi level are averaged over about 0.1 eV.", "A label such as Ru1 counts that element's sites, in the structure's order.", "The formation energy is relative to ω-Ti (lower in r²SCAN than its usual form), hcp Ru and diamond Ge.", "Our list of phases has no other structure of this formula, so none was compared."], "structure": {"cell": {"a": 4.26, "b": 12.854, "c": 3.077}, "sites": [["Ti", "4i", 0, 0.336, 0], ["Ru", "2c", 0.5, 0, 0.5], ["Ru", "4j", 0, 0.1664, 0.5], ["Ge", "2a", 0, 0, 0]], "relaxed_in": "r²SCAN", "before_relaxation": {"source": "a calculated one from the Alexandria database", "space_group": "Cmmm", "cell": {"a": 4.293, "b": 12.968, "c": 3.091}, "sites": [["Ti", "4i", 0, 0.3354, 0], ["Ru", "2c", 0.5, 0, 0.5], ["Ru", "4j", 0, 0.1664, 0.5], ["Ge", "2a", 0, 0, 0]]}}, "values": {"formation_energy_eV_per_atom": -0.729, "energy_above_hull_meV_per_atom": 60, "cohesive_energy_eV_per_atom": 6.08, "band_gap_eV": 0.0, "states_at_fermi_level_per_eV_per_atom": 0.11, "unenhanced_sommerfeld_coefficient_mJ_per_K2_per_mol_of_atoms": 0.26, "density_g_per_cm3": 9.29, "volume_Å3_per_atom": 14.04, "magnetic_order": "none", "dimensions_of_bonding": 3, "is_polar": false, "nearest_neighbours_Å": {"Ti–Ru": 2.61, "Ru–Ge": 2.63}, "neighbours": {"Ti": "8 Ru (2 at 2.61, 4 at 2.63 and 2 at 2.67 Å), 2 Ge at 3.00 Å and 4 Ti (2 at 3.07 and 2 at 3.08 Å)", "Ru1": "4 Ti at 2.61 Å, 4 Ge at 2.63 Å and 6 Ru (4 at 3.02 and 2 at 3.08 Å)", "Ru2": "6 Ti (4 at 2.63 and 2 at 2.67 Å), 2 Ge at 2.63 Å and 6 Ru (2 at 3.02, 2 at 3.03 and 2 at 3.08 Å)", "Ge": "8 Ru at 2.63 Å, 4 Ti at 3.00 Å and 2 Ge at 3.08 Å"}, "lowest_mixture_of_other_formulas": [{"formula": "Ru2TiGe", "space_group": "Fm-3m", "share_of_atoms": 0.667, "formation_energy_eV_per_atom": -0.764, "structure_is_from": "the Materials Project"}, {"formula": "TiRu", "space_group": "Pm-3m", "share_of_atoms": 0.333, "formation_energy_eV_per_atom": -0.839, "structure_is_from": "the Materials Project"}], "energy_above_that_mixture_meV_per_atom": 60}, "notes_on_the_results": {"notes": ["No lower state came from starting with parallel spins.", "It has no gap, as the valence and conduction bands overlap, by at least 0.58 eV."]}, "run_times": {"relaxation_and_ground_state": ["The learned potential PET-MAD, first guess at the structure, which DFT may not use (6 atoms): 11 s on 4 vCPUs (AMD EPYC).", "r²SCAN single point, 5 runs (6 atoms): from 7 s (384 k-points, light settings) to 16 s (1,080 k-points) on 4 vCPUs (AMD EPYC), summing to 53 s.", "r²SCAN relaxation (6 atoms, 432 k-points, 5 steps): 13 s on 4 vCPUs (AMD EPYC).", "r²SCAN single point with band energies, 2 runs (6 atoms, 486 k-points): 10 s (bands at 415 k-points) and 11 s (bands at 1,336 k-points) on 16 vCPUs (AMD EPYC).", "r²SCAN single point with band energies, 2 runs (6 atoms, 486 k-points): 8 s (bands at 25 k-points) and 13 s (bands at 20 k-points) on 4 vCPUs (AMD EPYC).", "Together these used 12 vCPU-minutes."]}}